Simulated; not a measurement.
{"formula": "Na3As", "space_group": "P6_3/mmc", "property": "Seebeck coefficient against doping and temperature", "of": {"carriers": "holes"}, "method": {"name": "Boltzmann equation at a constant relaxation time, on r²SCAN's bands with spin–orbit coupling", "program": "The DFT code and BoltzTraP2 26.3.1", "known_error": "In our tests on 18 doped crystals with gaps under 1 eV in r²SCAN, it missed 76 measured coefficients by 24 μV/K in the median, and nine in ten by under 100. Our checks add no k-points between the lines that a note describes, so a value can occasionally be off by several times what they show, above all where many bands cross near an edge, as in a supercell."}, "notes": ["Each mass is that of one parabolic band with as many holes and the same conductivity or Seebeck coefficient. Those are of the holes alone, and count the undoped crystal's own among them.", "The values without an axis are for grains of all orientations side by side.", "While one sign of carrier conducts, the coefficient depends on how the relaxation time changes with energy, and not on its length. The second set of values has scattering in proportion to the density of states, which in doped crystals missed measurements by more, nearly always falling short, and sometimes had the wrong sign.", "Doping only moves the Fermi level in the static crystal's bands, which is crude at 10²¹ per cm³. Phonon drag and polarons are left out, and whether the crystal can be so doped or so heated isn't calculated."], "caution": "Some of these results are doubtful; see the notes after them.", "structure": {"cell": {"a": 5.04, "c": 8.976}, "sites": [["Na", "2b", 0, 0, 0.25], ["Na", "4f", "1/3", "2/3", 0.5808], ["As", "2c", "1/3", "2/3", 0.25]], "relaxed_in": "r²SCAN", "starting_structure": "a calculated one from the Materials Project"}, "values": {"net_doping_per_cm3": [1e+18, 1e+19, 1e+20, 1e+21], "seebeck_coefficient_microvolt_per_K": {"300 K": [561, 368, 208, 95], "600 K": [620, 519, 329, 162], "900 K": [-234, 427, 392, 210]}, "seebeck_coefficient_with_scattering_by_density_of_states_microvolt_per_K": {"300 K": [435, 241, 85, 54], "600 K": [-506, 321, 208, 91], "900 K": [-326, -428, 135, 127]}, "seebeck_coefficient_by_axis_microvolt_per_K": {"a": {"300 K": [555, 362, 204, 97], "600 K": [642, 518, 328, 162], "900 K": [-187, 462, 390, 207]}, "c": {"300 K": [620, 424, 240, 85], "600 K": [471, 530, 337, 164], "900 K": [-337, 235, 407, 232]}}, "conductivity_over_relaxation_time_1e18_per_ohm_m_s": {"300 K": [0.019, 0.18, 1.5, 13], "600 K": [0.015, 0.14, 1.4, 13], "900 K": [0.15, 0.15, 1.3, 12]}, "conductivity_over_relaxation_time_by_axis_1e18_per_ohm_m_s": {"a": {"300 K": [0.025, 0.25, 2.0, 18], "600 K": [0.02, 0.19, 1.8, 17], "900 K": [0.15, 0.19, 1.7, 16]}, "c": {"300 K": [0.0049, 0.049, 0.49, 4.8], "600 K": [0.0058, 0.048, 0.48, 4.6], "900 K": [0.14, 0.069, 0.47, 4.6]}}, "undoped_seebeck_coefficient_microvolt_per_K": {"300 K": -884, "600 K": -441, "900 K": -288}, "undoped_seebeck_coefficient_with_scattering_by_density_of_states_microvolt_per_K": {"300 K": -994, "600 K": -466, "900 K": -289}, "undoped_seebeck_coefficient_by_axis_microvolt_per_K": {"a": {"300 K": -828, "600 K": -412, "900 K": -264}, "c": {"300 K": -1007, "600 K": -502, "900 K": -337}}, "undoped_conductivity_over_relaxation_time_1e18_per_ohm_m_s": {"300 K": 1.3e-05, "600 K": 0.016, "900 K": 0.21}, "undoped_conductivity_over_relaxation_time_by_axis_1e18_per_ohm_m_s": {"a": {"300 K": 1.4e-05, "600 K": 0.016, "900 K": 0.21}, "c": {"300 K": 1.2e-05, "600 K": 0.015, "900 K": 0.21}}, "undoped_carriers_of_each_sign_per_cm3": {"300 K": 49000000000000.0, "600 K": 6.7e+16, "900 K": 1e+18}, "fermi_level_below_the_valence_band_top_eV": {"300 K": [-0.1, -0.04, 0.03, 0.14], "600 K": [-0.28, -0.16, -0.04, 0.12], "900 K": [-0.45, -0.31, -0.13, 0.08]}, "conductivity_mass_in_electron_masses": {"300 K": [1.5, 1.6, 1.9, 2.1], "600 K": [2.0, 2.0, 2.0, 2.2], "900 K": [2.2, 2.2, 2.2, 2.3]}, "seebeck_mass_in_electron_masses": {"300 K": [1.7, 1.7, 2.2, 3.4], "600 K": [2.8, 2.9, 3.0, 3.4], "900 K": [3.3, 3.3, 3.3, 3.5]}, "highest_power_factor_over_relaxation_time_1e10_W_per_m_K2_s": {"300 K": 12, "600 K": 34, "900 K": 54}, "doping_at_that_power_factor_per_cm3": {"300 K": 1e+21, "600 K": 1e+21, "900 K": 1e+21}, "seebeck_coefficient_at_that_power_factor_microvolt_per_K": {"300 K": 97, "600 K": 162, "900 K": 210}, "with_a_coefficient_of_at_least_100_microvolt_per_K": {"highest_power_factor_over_relaxation_time_1e10_W_per_m_K2_s": {"300 K": 12}, "doping_at_that_power_factor_per_cm3": {"300 K": 9e+20}, "seebeck_coefficient_at_that_power_factor_microvolt_per_K": {"300 K": 101}}, "gap_of_these_bands_eV": 0.61}, "ground_state": {"method": "r²SCAN", "program": "dft", "energy_above_hull_meV_per_atom": 0, "magnetic_order": "none"}, "notes_on_the_results": {"notes": ["The undoped crystal's own electrons and holes change the coefficient by 10 μV/K or more up to 10¹⁸ per cm³ at 600 K and up to 10¹⁹ at 900 K, and the second set's often at heavier doping and lower temperature too. Those values, of which some even have their sign reversed, hang on the gap, and on giving electrons and holes the same relaxation time. r²SCAN usually makes a gap too narrow. HSE06 gives these bands a gap of 0.66 eV.", "The bands have a gap of 0.61 eV, against a gap of 0.68 eV without spin–orbit coupling.", "Within 0.3 eV of their top, the valence bands have maxima at Γ (one valley), at A (one valley, 0.07 eV lower), at Γ (one valley, 0.10 eV lower) and at A (one valley, 0.22 eV lower). Valleys with a barrier of under 15 meV between them count as one. Where two bands cross, the interpolation can make the crossing look like a valley.", "The sums count the calculated bands' states within 1.2 eV of the band edges, with BoltzTraP2's limit on the Fermi function's argument (fd._FD_XMAX) set to 60. For the second set, our script finds the mean squared velocity at each energy in bins of 0.005 meV, on up to eight randomly shifted k-meshes.", "BoltzTraP2 interpolated the bands from 132 k-points that symmetry leaves distinct, and misses further points near the edges by about 1 meV. The crystal's lattice planes lie up to 9.0 Å apart, so each k-point near a band edge was put on a line of 20 across the zone, at right angles to those planes. As a check, the sums were repeated with lines of half as many, and with a Fourier series that is smoother from one line to the next, each time with other random shifts. That changes the given tables of Seebeck coefficients and conductivities by 5% or less, with a coefficient's size taken as at least 86 μV/K and at most 500.", "The undoped values hang on the gap, and the coefficient above all on the assumption that electrons and holes have the same relaxation time. At 300 and 600 K they hold only for a perfect crystal, since a real one's defects can outnumber so few carriers.", "The highest power factor is sought among the dopings of 10¹⁷ to 10²¹ per cm³ that give the coefficient the carriers' own sign, and leave the Fermi level within 0.5 eV of the gap. At 600 and 900 K it is still rising at one of those limits. At 300 K its coefficient is under 100 μV/K in size, so the carriers' own conduction of heat would leave a poor thermoelectric.", "The remaining notes are on the crystal's structure and ground state.", "At its size, the gap in r²SCAN is typically 20 to 40% too narrow, by our tests, and can be under half the real one."]}, "run_times": {"this_property": ["r²SCAN+SOC single point with band energies, 2 runs (8 atoms, 144 k-points): 9 s (bands at 29 k-points) and 10 s (bands at 30 k-points) on 16 vCPUs (AMD EPYC).", "r²SCAN+SOC single point with band energies (8 atoms, 144 k-points, bands at 6 k-points): 15 s on 4 vCPUs (AMD EPYC).", "r²SCAN+SOC single point with band energies (8 atoms, 144 k-points, bands at 93 k-points): 86 s on 4 vCPUs (Intel Xeon).", "BoltzTraP2, band interpolation and Boltzmann transport, 3 runs (8 atoms, 6 bands): from 11 s (82 irreducible k-points) to 13 s (132 irreducible k-points) on 4 vCPUs (AMD EPYC), summing to 36 s.", "BoltzTraP2, band interpolation and search for valleys (8 atoms, 6 bands, 45 irreducible k-points): 3 s on 4 vCPUs (Intel Xeon).", "Together these used 14 vCPU-minutes."]}}